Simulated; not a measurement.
{"series": "Loss of hmds from M(hmds)3 as a radical, in the gas", "what_changes": "the central atom, M", "about": "These values are gathered from the members' own records, and the series may have further members that aren't given here. A pair of members is compared in the methods that have both. The methods disagree on it if two put it in opposite orders, each by more than any stated margin, and it's otherwise too close to tell if one is within that margin. Signs are counted likewise. A percentage is null where the mean size is within the margin. Agreement between methods doesn't show that they're right.", "quantities": [{"quantity": "the reaction's enthalpy at 298 K, in kJ/mol", "methods_and_checks": [{"for": ["Sc(hmds)3", "Y(hmds)3", "La(hmds)3"], "about": "Single points, in Gaussian bases, on PBE0-D3(BJ) structures, with shared vibrational and spin–orbit terms. CCSD(T) is in a triple-zeta basis, with MP2's correction to quadruple zeta. A member may never have been made. The check that follows covers only the members that are marked as within it. On 30 measured transition metals' bond enthalpies (nearly all to F, Cl or methyl, and none of them to Zr or Hf), ωB97M-V is off by a mean of 18 kJ/mol (4.8%), and passes the marks that were set beforehand."}, {"for": ["B(hmds)3", "Al(hmds)3", "Ga(hmds)3", "In(hmds)3", "As(hmds)3", "Bi(hmds)3"], "about": "Single points, in Gaussian bases, on PBE0-D3(BJ) structures, with shared vibrational and spin–orbit terms. CCSD(T) is in a triple-zeta basis, with MP2's correction to quadruple zeta. A member may never have been made. The check that follows covers only the members that are marked as within it. On 36 measured main-group bond enthalpies (nearly all to H, halogens or alkyls, and none of them to Ga or In), ωB97M-V is off by a mean of 10 kJ/mol (3.1%), and passes the marks that were set beforehand."}], "members": [{"member": "Sc(hmds)3", "ωB97M-V": 479.3, "PBE0-D3(BJ)": 464.8, "r²SCAN-D4": 442.3, "ωB97M(2)": 484.8}, {"member": "Y(hmds)3", "note": "Without the double hybrid the functionals' values of the reaction energy still span 49 kJ/mol, and no CCSD(T) decides between them.", "ωB97M-V": 514.7, "PBE0-D3(BJ)": 493.0, "r²SCAN-D4": 465.6, "ωB97M(2)": 502.8}, {"member": "La(hmds)3", "ωB97M-V": 503.8, "PBE0-D3(BJ)": 482.6, "r²SCAN-D4": 464.9, "ωB97M(2)": 492.5}, {"member": "B(hmds)3", "ωB97M-V": 466.9, "PBE0-D3(BJ)": 430.8, "r²SCAN-D4": 399.8, "ωB97M(2)": 451.0}, {"member": "Al(hmds)3", "ωB97M-V": 492.5, "PBE0-D3(BJ)": 458.6, "r²SCAN-D4": 437.1, "ωB97M(2)": 473.6}, {"member": "Ga(hmds)3", "ωB97M-V": 403.1, "PBE0-D3(BJ)": 386.6, "r²SCAN-D4": 361.1, "ωB97M(2)": 398.9}, {"member": "In(hmds)3", "ωB97M-V": 357.4, "PBE0-D3(BJ)": 339.0, "r²SCAN-D4": 314.0, "ωB97M(2)": 352.7}, {"member": "As(hmds)3", "ωB97M-V": 245.4, "PBE0-D3(BJ)": 233.8, "r²SCAN-D4": 208.9, "ωB97M(2)": 246.8}, {"member": "Bi(hmds)3", "ωB97M-V": 233.7, "PBE0-D3(BJ)": 228.9, "r²SCAN-D4": 209.5, "ωB97M(2)": 239.0}], "agreement": {"margin": 4.0, "all methods": {"on_each_member's_sign": {"agree": 9, "disagree": 0}, "on_each_pair's_order": {"agree": 33, "disagree": 1, "too_close_to_tell": 2}}, "PBE0-D3(BJ) against ωB97M-V": {"on_each_member's_sign": {"agree": 9, "disagree": 0}, "on_each_pair's_order": {"agree": 35, "disagree": 1}, "mean_difference": -19.9, "mean_absolute_difference_as_percent_of_the_mean_size": 4.8, "mean_absolute_difference_in_changes_between_members_as_percent_of_their_mean_size": 9.4}, "r²SCAN-D4 against ωB97M-V": {"on_each_member's_sign": {"agree": 9, "disagree": 0}, "on_each_pair's_order": {"agree": 33, "disagree": 1, "too_close_to_tell": 2}, "mean_difference": -43.7, "mean_absolute_difference_as_percent_of_the_mean_size": 10.6, "mean_absolute_difference_in_changes_between_members_as_percent_of_their_mean_size": 11.4}, "ωB97M(2) against ωB97M-V": {"on_each_member's_sign": {"agree": 9, "disagree": 0}, "on_each_pair's_order": {"agree": 35, "disagree": 1}, "mean_difference": -6.08, "mean_absolute_difference_as_percent_of_the_mean_size": 2.1, "mean_absolute_difference_in_changes_between_members_as_percent_of_their_mean_size": 8.7}}}, {"quantity": "the length of the bond that breaks, in Å", "methods_and_checks": ["Relaxed in PBE0-D3(BJ), in the DFT code. On 33 measured gas-phase bond lengths, PBE0-D3(BJ) is off by a mean of 0.009 Å (0.5%), and passes the marks that were set beforehand."], "members": [{"member": "Sc(hmds)3", "PBE0-D3(BJ)": 2.034}, {"member": "Y(hmds)3", "PBE0-D3(BJ)": 2.198}, {"member": "La(hmds)3", "PBE0-D3(BJ)": 2.337}, {"member": "B(hmds)3", "PBE0-D3(BJ)": 1.474}, {"member": "Al(hmds)3", "PBE0-D3(BJ)": 1.808}, {"member": "Ga(hmds)3", "PBE0-D3(BJ)": 1.854}, {"member": "In(hmds)3", "PBE0-D3(BJ)": 2.057}, {"member": "As(hmds)3", "PBE0-D3(BJ)": 1.885}, {"member": "Bi(hmds)3", "PBE0-D3(BJ)": 2.183}]}]}